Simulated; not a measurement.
{"formula": "LaTl3", "space_group": "Pm-3m", "property": "relaxed structure and formation energy", "method": {"name": "r²SCAN", "program": "our DFT code", "known_error": "On alloys and other crystals with few anions or none in our tests, it missed measured formation enthalpies by 0.05 eV per atom and volumes by 1.5% on average. Its competing phases and elements may have used one too. Put on one zero, their energies agreed within 0.13 meV per atom in nine of ten, but about one magnetic run in fifty ended in another state."}, "notes": ["A learned potential took the relaxation's first steps, and DFT finished it. No distortion of lower symmetry was looked for, except any that an order of spins or orbitals brings, so the crystal may be unstable against one.", "The values with spin–orbit coupling rest on a further run, with no atom moved. All the others leave it out. In our tests on six compounds, our DFT code and VASP differed by 0.01 eV per atom on average in the coupling's effect on the formation energy.", "The hull is built from a list of measured and predicted phases of these elements, in the same method. Most of those were relaxed by a learned potential and then loosely by DFT, which in a few left the potential's cell as it was.", "Without spin–orbit coupling, which lowers free atoms of Tl, Pb, Bi and Po, the cohesive energy is too high.", "The states at the Fermi level are averaged over about 0.1 eV.", "The formation energy is relative to double hcp La and hcp Tl."], "caution": "Some of these results are doubtful; see the notes after them.", "structure": {"cell": {"a": 4.863}, "sites": [["La", "1a", 0, 0, 0], ["Tl", "3c", 0, 0.5, 0.5]], "relaxed_in": "r²SCAN", "before_relaxation": {"source": "a calculated one from the Materials Project", "space_group": "Pm-3m", "cell": {"a": 4.862}, "sites": [["La", "1a", 0, 0, 0], ["Tl", "3c", 0, 0.5, 0.5]]}}, "values": {"formation_energy_eV_per_atom": -0.429, "energy_above_hull_meV_per_atom": 0, "cohesive_energy_eV_per_atom": 2.97, "band_gap_eV": 0.0, "states_at_fermi_level_per_eV_per_atom": 0.54, "unenhanced_sommerfeld_coefficient_mJ_per_K2_per_mol_of_atoms": 1.27, "density_g_per_cm3": 10.86, "volume_Å3_per_atom": 28.75, "magnetic_order": "none", "formation_energy_with_spin_orbit_eV_per_atom": -0.473, "band_gap_with_spin_orbit_eV": 0.0, "states_at_fermi_level_with_spin_orbit_per_eV_per_atom": 0.67, "dimensions_of_bonding": 3, "is_polar": false, "nearest_neighbours_Å": {"La–Tl": 3.44}, "neighbours": {"La": "12 Tl at 3.44 Å [cuboctahedron]", "Tl": "4 La at 3.44 Å and 8 Tl at 3.44 Å [cuboctahedron]"}, "lowest_mixture_of_other_formulas": [{"formula": "LaTl7", "space_group": "Fm-3m", "share_of_atoms": 0.5, "formation_energy_eV_per_atom": -0.184, "structure_is_from": "Alexandria"}, {"formula": "La3Tl5", "space_group": "Cmcm", "share_of_atoms": 0.5, "formation_energy_eV_per_atom": -0.544, "structure_is_from": "the Materials Project"}], "energy_above_that_mixture_meV_per_atom": -65}, "measured": ["Measured: band gap 0 eV (AuCu3 type, a metal, no gap).", "Measured: formation enthalpy -181 kJ/mol, or -0.468 eV/atom (AuCu3 type, 298 K, calorimetry).", "Measured: formation enthalpy -43.27 kcal/mol, or -0.4691 eV/atom (AuCu3 type, 298 K, DTA).", "Measured: formation enthalpy -181 kJ/mol (AuCu3 type, 298 K, calorimetry)."], "notes_on_the_results": {"notes": ["Learned potentials relaxed some other structures of this formula and put them higher, and DFT didn't calculate them, so one may still be lower. The nearest is in space group P6_3/mmc, and is estimated to lie about 35 meV per atom higher.", "The relaxed crystal is itself among the listed phases, one from the Materials Project, and the Materials Project or the COD lists a sample in its space group.", "No lower state came from starting with parallel or opposed spins."]}, "run_times": {"relaxation_and_ground_state": ["Our DFT code, r²SCAN single point, 10 runs: from 3 s (4 atoms, 432 k-points, light settings) to 11 s (8 atoms, 216 k-points, spin-polarised, light settings) on 4 vCPUs (AMD EPYC), summing to 58 s.", "Our DFT code, r²SCAN relaxation, 2 runs (4 atoms, 4 steps): 6 s (500 k-points) and 10 s (2,048 k-points) on 4 vCPUs (AMD EPYC).", "Our DFT code, r²SCAN single point with band energies (4 atoms, 500 k-points, bands at 85 k-points): 9 s on 4 vCPUs (AMD EPYC).", "Our DFT code, r²SCAN single point with density of states (4 atoms, 1,372 k-points): 6 s on 4 vCPUs (AMD EPYC).", "Our DFT code, r²SCAN+SOC single point with density of states (4 atoms, 1,372 k-points): 7 s on 16 vCPUs (AMD EPYC).", "Together these used 7.8 vCPU-minutes."]}}